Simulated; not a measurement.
{"formula": "SrS", "space_group": "Fm-3m", "property": "the optical frequencies, with the atoms that move in each", "method": {"name": "lattice dynamics at Γ, starting from the crystal as relaxed in OFR2", "program": "VASP 6.6.1", "run_in": "OFR2", "as_run": ["VASP calculated the vibrations at Γ from displacements in OFR2, for the relaxed crystal."], "in_general": "The harmonic frequencies at the zone centre of the primitive cell are calculated in the ground state's own method and magnetic order, for a metal or an insulator. They leave out the longitudinal shift, anharmonicity and the rest of the zone, so they can't show that a crystal is stable. Against 15 or more crystals' measurements, r²SCAN's and HSE06's highest frequency was typically 2 or 3% off, more if soft. Our DFT code gives the force constants, or VASP the forces on displaced atoms, from which our own scripts take them. The scripts impose the crystal's symmetry and the acoustic sum rule, and find the modes."}, "notes": ["VASP calculated the vibrations at Γ from displacements in OFR2, for the relaxed crystal."], "structure": {"cell": {"a": 5.982}, "sites": [["Sr", "4a", 0, 0, 0], ["S", "4b", 0.5, 0.5, 0.5]], "relaxed_in": "OFR2", "starting_structure": "a measured one from the Crystallography Open Database"}, "values": {"lowest_optical_vibration_at_Γ_in_cm⁻¹": 188, "highest_vibration_at_Γ_without_the_longitudinal_shift_in_cm⁻¹": 188}, "notes_on_the_results": {"notes": ["Optical vibrations at Γ in cm⁻¹: 188 (×3). Its kinetic energy is 73% S and 27% Sr. In a polar crystal these are the transverse frequencies.", "Each element's frequency in cm⁻¹, if one of its atoms moved in every primitive cell, all in step, with the other atoms held, as a root mean square over sites and directions: Sr 97 and S 161. The root mean square of all the frequencies at Γ, with the three acoustic ones as zero, is 133 cm⁻¹."]}, "run_times": {"this_calculation": ["VASP, OFR2 forces in one displaced cell for Γ phonons, 2 runs (2 atoms, 6×6×6 k-mesh): 4.8 to 8.0 min each on 16 vCPUs."]}}